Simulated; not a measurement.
{"formula": "PdS2", "space_group": "Pbca", "property": "an error bar on a formation energy", "method": {"name": "BEEF-vdW's ensemble, starting from the crystal as relaxed in r²SCAN+rVV10", "program": "VASP 6.6.1", "settings": {"compare": "elements"}, "run_in": "BEEF-vdW", "as_run": ["Energies in BEEF-vdW, by VASP. Each spread is one standard deviation over its ensemble of functionals, with the structures and densities held.", "The crystal was relaxed again in BEEF-vdW, without spin, as its ground state had no moments, and its volume grew by 12.5%."], "by_quantity": ["formation energy: BEEF-vdW, with its ensemble's spread"], "in_general": "The crystal, its elements and competing phases are relaxed in BEEF-vdW, a trained functional with an ensemble of variants (Wellendorff et al., 2012). Of our 124 nonmagnetic compounds, 65% had a measured enthalpy within one spread. BEEF-vdW's formation enthalpies were 0.18 eV per atom too shallow for insulators, 0.12 for carbides, nitrides and borides, and about right for intermetallics. The spread misses errors that all variants share, as in NiO. VASP gives the energies, their parts, forces and stresses, and ASE makes the ensemble's members from the parts. Our own scripts step the structures to their minima, take differences between phases, and work out the members' spread and shares."}, "notes": ["Energies in BEEF-vdW, by VASP. Each spread is one standard deviation over its ensemble of functionals, with the structures and densities held.", "It wasn't set against any competing phase."], "caution": "Some of these results are doubtful; see the notes after them.", "values": {"formation_energy_in_BEEF-vdW_in_eV_per_atom": "-0.247 (relaxed again to a c axis 10% longer than its ground state's)", "spread_of_the_formation_energy_over_BEEF-vdW's_ensemble_in_eV_per_atom": "0.064 (relaxed again to a c axis 10% longer than its ground state's)"}, "structure": {"cell": {"a": 5.479, "b": 5.562, "c": 7.512}, "sites": [["Pd", "4a", 0, 0, 0], ["S", "8c", 0.1049, 0.1104, 0.4175]], "relaxed_in": "r²SCAN+rVV10", "starting_structure": "a measured one from the Crystallography Open Database"}, "notes_on_the_results": {"notes": ["The crystal was relaxed again in BEEF-vdW, without spin, as its ground state had no moments, and its volume grew by 12.5%.", "Formation energy: −0.247 eV per atom, with a spread of 0.064, from fcc Pd (space group Fm-3m, ferromagnetic in BEEF-vdW, unlike the real metal) and orthorhombic S₈ (space group Fddd).", "In BEEF-vdW the crystal relaxed again to a c axis 10% longer than its ground state's. So a difference from a value for the ground state's structure may be partly the structure's."], "on_the_method": {"uncertainty_of_the_calculation": {"formation energy": "0.06 eV per atom"}}}, "run_times": {"this_calculation": ["VASP, BEEF-vdW single point, 2 runs (12 atoms): 37 s (24 k-points, light settings) and 92 s (128 k-points) on 16 vCPUs (Intel Xeon).", "The learned potential PET-OMat, finite-difference Hessian to precondition DFT's relaxation, 3 runs (12 atoms): 9 to 10 s each on 4 vCPUs (AMD EPYC), summing to 29 s.", "VASP, BEEF-vdW relaxation, 3 runs (12 atoms): from 2.3 min (36 k-points, 3 steps) to 9.2 min (96 k-points, 7 steps) on 16 vCPUs, summing to 16 min.", "VASP, BEEF-vdW single point with its error ensemble, 2 runs: 48 s (1 atom, 19×19×19 k-mesh, spin-polarised) and 1.7 min (12 atoms, 72 k-points) on 16 vCPUs (AMD EPYC).", "VASP, BEEF-vdW single point with its error ensemble (32 atoms, 32 k-points): 2.8 min on 32 vCPUs (AMD EPYC).", "Together these used 7.0 vCPU-hours."]}}